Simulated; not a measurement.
{"formula": "Ti6FeZn", "space_group": "I4/mmm", "property": "electric field gradients and quadrupole couplings", "method": {"name": "r²SCAN", "program": "dft", "known_error": "In our tests on 74 crystals, none a known magnet or with a U, 83 quadrupole couplings lay typically 10% from the measured ones, but small ones can be far off, and in four salts with nearly degenerate d orbitals Fe's Mössbauer splittings were mostly 1.6 to 3 times too large."}, "notes": ["The gradients are for atoms at rest. Vzz is the tensor's principal value of largest size. A coupling is the size of eQVzz/h, for the isotope's tabulated quadrupole moment Q (Stone, IAEA, INDC(NDS)-0833, 2021). A site's number counts its element's sites in the structure's order.", "The gradients are those of the magnetic state, whose order, uneven filling of the orbitals or slight distortion can give a site a gradient or an asymmetry that the structure's symmetry forbids. Where it makes a site's atoms differ, the largest is given. An NQR line leaves out the hyperfine field of that order, which would split it.", "The remaining notes are on the crystal's structure and ground state.", "r²SCAN puts the magnetic metals Cr, Fe and Co too low in energy beside many of their compounds, so one that has been made can seem unstable, most of all where that element is among its competing phases.", "r²SCAN can give a metal moments that are too large, or that the real one lacks, and can choose the wrong order."], "caution": "Some of these results are doubtful; see the notes after them.", "values": {"sites": {"Ti1": {"Vzz_1e21_V_per_m2": 0.76, "asymmetry": 0.0, "isotope": "49Ti", "quadrupole_coupling_size_MHz": 4.51, "highest_NQR_line_MHz": 0.967}, "Ti2": {"Vzz_1e21_V_per_m2": -0.76, "asymmetry": 0.6, "isotope": "49Ti", "quadrupole_coupling_size_MHz": 4.52, "highest_NQR_line_MHz": 0.931}, "Fe": {"Vzz_1e21_V_per_m2": -1.13, "asymmetry": 0.0}, "Zn": {"Vzz_1e21_V_per_m2": -1.25, "asymmetry": 0.0, "Vzz_axis": "along c", "isotope": "67Zn", "quadrupole_coupling_size_MHz": 3.69, "highest_NQR_line_MHz": 1.11}}}, "structure": {"cell": {"a": 4.233, "c": 14.137}, "sites": [["Ti", "4e", 0, 0, 0.249], ["Ti", "8g", 0, 0.5, 0.1135], ["Fe", "2a", 0, 0, 0], ["Zn", "2b", 0, 0, 0.5]], "relaxed_in": "r²SCAN", "starting_structure": "a calculated one from the Alexandria database"}, "ground_state": {"method": "r²SCAN", "program": "dft", "energy_above_hull_meV_per_atom": 71, "magnetic_order": "ferrimagnetic", "kind_of_order_is_decided_in_this_method": false}, "notes_on_the_results": {"notes": ["At Ti1, Ti2 and Fe, a coarser mesh of k-points may change the gradient by up to a quarter, or by 0.04 × 10²¹ V/m² where it is small.", "The remaining notes are on the crystal's structure and ground state.", "The magnetic order is undecided, since the lowest states are too close to rank with confidence."]}, "run_times": {"this_property": ["r²SCAN single point with electric field gradients, 2 runs (8 atoms, spin-polarised): 44 s (3,200 k-points) and 46 s (1,728 k-points) on 16 vCPUs (AMD EPYC)."]}}